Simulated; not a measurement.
{"formula": "Ag2Ti4O9", "space_group": "C2/m", "property": "point defect", "of": {"defect": "interstitial H"}, "method": {"name": "DD-RSH-CAM supercell at one k-point, with the atoms held where r²SCAN left them after a search in PBEsol, and corrected for its size", "program": "Our DFT code for the hybrid's energies, with VASP 6.6.1 for the search and the defect's orbitals, our DFT code for the band gap and the permittivities, and pydefect 0.10.1 for the correction", "known_error": "This sort of defect wasn't checked systematically, but donors' levels deeper than 0.1 eV were 0.4 eV from measured ones on average, and anion vacancies' 0.2 eV. Those checks against measurement, and any on this hybrid's levels in the notes, took its energies from VASP, and weren't repeated with our DFT code's, which are used here."}, "notes": ["Charges from +1 to −1 were calculated, in a supercell of 90 atoms whose images lie 10.4 Å apart. There, at one mean-value k-point, away from Γ, VASP relaxed 13 defect structures with PBEsol, and then, with r²SCAN, the best at each charge that the defect held. A relaxation stops, often at its first step in the second functional, once it is predicted to gain under 4 meV more in the first or 8 meV in the second, and that gain is counted. One that runs out of steps may have up to 50 meV left. The size correction (after Kumagai and Oba) uses a static permittivity of 14 to 24 by axis.", "Only its likeliest places were calculated, so a lower one may have been missed. Only the nearest neighbours are listed, so longer bonds may be left out.", "The remaining notes are on the crystal's structure and ground state.", "r²SCAN puts Cu's and Ag's filled d levels too high, so such a compound's gap is typically 0.8 to 1.5 eV too narrow, and can close."], "caution": "Some of these results are doubtful; see the notes after them.", "values": {"host_band_gap_eV": 4.24, "stable_charges": [1, 0, -1], "transition_levels": [{"charges": "+1/0", "above_valence_band_eV": 2.9, "below_conduction_band_eV": 1.34}, {"charges": "0/-1", "above_valence_band_eV": 4.02, "below_conduction_band_eV": 0.22}]}, "structure": {"cell": {"a": 17.57, "b": 3.721, "c": 12.132, "beta": 110.14}, "sites": [["Ag", "4i", 0.0187, 0, 0.3801], ["Ag", "4i", 0.0597, 0, 0.1585], ["Ti", "4i", 0.2564, 0, 0.8363], ["Ti", "4i", 0.3017, 0, 0.6086], ["Ti", "4i", 0.3454, 0, 0.3821], ["Ti", "4i", 0.3853, 0, 0.1445], ["O", "4i", 0.1439, 0, 0.8436], ["O", "4i", 0.1873, 0, 0.6332], ["O", "4i", 0.229, 0, 0.4209], ["O", "4i", 0.2709, 0, 0.2057], ["O", "4i", 0.3188, 0, 0.9817], ["O", "4i", 0.3437, 0, 0.7665], ["O", "4i", 0.3881, 0, 0.5509], ["O", "4i", 0.4306, 0, 0.3354], ["O", "4i", 0.4813, 0, 0.1366]], "relaxed_in": "r²SCAN", "starting_structure": "a calculated one from the Materials Cloud three-dimensional crystals database, as copied in the data set Massive Atomic Diversity"}, "ground_state": {"method": "r²SCAN", "program": "our DFT code", "energy_above_hull_meV_per_atom": 20, "magnetic_order": "none"}, "notes_on_the_results": {"notes": ["VASP then ran DD-RSH-CAM on four of the defect's structures and on the perfect cell, with the atoms held. Those are the states that were stable in r²SCAN or might become so, and the hybrid hasn't tested any other charge. The valence-band top is the perfect cell's highest level, moved by r²SCAN's step from its k-point to the true top, and the gap of 4.2 eV is DD-RSH-CAM's by our DFT code. DD-RSH-CAM's share of exact exchange falls from 100% at short range to 19% at long range, which is the inverse of the crystal's electronic permittivity, and is half way between at 0.3 Å. Where a band edge is made of d levels whose shell isn't full, DD-RSH-CAM's gap can be far too wide: by 1 to 3 eV in the monoxides from MnO to NiO (Liu et al., 2020, J. Phys.: Condens. Matter 32, 015502). In our tests it is 0.7 eV too wide in TiO₂, whose shell is empty, and in LiCoO₂, whose cobalt has no moment, it is 6.5 eV where HSE06 gives 4.2. Our DFT code then ran each of VASP's DD-RSH-CAM supercells again, with its own PAW files, starting from VASP's spins, and sought no other spin. The hybrid's energies and forces, the potentials for its size corrections and the perfect cell's levels are all our DFT code's. VASP's runs give only the shapes and heights of the defect's orbitals, which decide whether a state counts, and the atoms' shares of the spin.", "As the Fermi level rises through the gap, the defect's charge goes from +1 to 0, then −1. (+1/0) lies 2.90 eV above the valence-band top and 1.34 eV below the conduction-band bottom. (0/−1) lies 4.02 eV above the valence-band top and 0.22 eV below the conduction-band bottom.", "Counting from the valence-band top, the study from r²SCAN's energies, in HSE06's gap of 3.2 eV, has (+1/0) at 2.54 eV; (0/−1) unsettled at 2.65 eV. That puts (+1/0) 0.63 eV below HSE06's conduction-band bottom. That study's energy at a charge of 0 isn't plain r²SCAN's, whose self-interaction tends to spread a carrier. The trapped electron's energy is taken from its orbital, as calculated in the same structure without that carrier. That study's figures are by VASP.", "At a charge of +1, it has 1 O at 0.97 Å. At a charge of 0, with one unpaired electron and 85% of the atoms' spin on one Ti, it has 1 O at 0.97 Å. At a charge of −1, it has 2 Ag at 1.86 to 1.89 Å and 1 Ti at 1.97 Å.", "At a charge of 0, DD-RSH-CAM leaves a force of 1.7 eV/Å, net of any in the perfect cell, on an atom, so that state might gain up to some tenths of an eV by relaxing. With self-interaction taken out, the study in r²SCAN traps an electron 0.63 eV from the conduction-band bottom, at a charge of 0. Methods can differ by half an eV or more on such a carrier, even on one structure."]}, "run_times": {"this_property": ["Our DFT code, r²SCAN DFPT permittivity and Born charges with their ground state (30 atoms, 60 k-points, 80-point k-mesh for the field's response in a reduced basis): 13 min on 16 vCPUs (AMD EPYC).", "Our DFT code, RPA@r²SCAN dielectric matrix at one q-point with its ground state (30 atoms, 3 k-points, 1,553 empty bands, 150 eV screening cutoff): 57 s on 16 vCPUs (Intel Xeon).", "Our DFT code, DD-RSH-CAM single point (30 atoms, 36 k-points): 4.5 min on 16 vCPUs (Intel Xeon).", "Our DFT code, DD-RSH-CAM's screened stand-in single point with band energies (30 atoms, 36 k-points, bands at 2 k-points): 7.0 min on 16 vCPUs (AMD EPYC).", "Our DFT code, r²SCAN single point (30 atoms, 36 k-points): 19 s on 4 vCPUs (Intel Xeon).", "Our DFT code, HSE06 single point with band energies (30 atoms, 36 k-points, bands at 2 k-points): 6.9 min on 16 vCPUs (Intel Xeon).", "Our DFT code, r²SCAN single point with band energies (30 atoms, 60 k-points, bands at 4 k-points): 11 s on 16 vCPUs (Intel Xeon).", "Our DFT code, r²SCAN DFPT Γ-point phonons, permittivity and Born charges with their ground state (30 atoms, 60 k-points, 80-point k-mesh for the field's response in a reduced basis): 2.3 h on 16 vCPUs (AMD EPYC).", "pydefect, finite-size charge corrections, 22 runs: 2 to 3 s each on 4 vCPUs, summing to 51 s.", "Our DFT code, DD-RSH-CAM single point of a supercell, 5 runs (1 k-point): from 14 min (91 atoms) to 66 min (91 atoms, spin-polarised) on 4 vCPUs (Intel Xeon), summing to 2.7 h.", "Its runs, timed or not, include those on the perfect crystal, and the semilocal search for the defect's structures."]}}